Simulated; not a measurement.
{"formula": "V3F10", "space_group": "Pmma", "property": "Bader charges", "method": {"name": "r²SCAN+U (U = 1 eV on V), with Bader's analysis of the density", "program": "our DFT code", "known_error": "In our tests on over 100 crystals, our DFT code's and VASP's mean charges of an element differed by 0.01 e in the median, and by about 0.3 e at most, in perchlorates, where our DFT code's match a calculation with all the electrons."}, "notes": ["Sites are numbered by element in the order of the structure's list, and are given only where an element's atoms differ by 0.05 e or more.", "A Bader charge is not an oxidation state: in a salt it's usually smaller, and in an alloy it also counts how the atoms share the space.", "Our own script averages the atoms' charges, and gives any maximum of the density on a bond between two like atoms of a non-metal or metalloid to those atoms.", "Electrons between the atoms, as in an electride, count as an atom's unless the density has a maximum there.", "The remaining notes are on the crystal's structure and ground state.", "r²SCAN+U can choose the wrong magnetic order, or give one to a crystal that really has none."], "caution": "The crystal's structure or ground state is in some doubt; see the notes after the results.", "values": {"mean_charges_e": {"V": 2.27, "F": -0.68}, "charges_of_unlike_sites_e": {"F1": -0.7, "F2": -0.7, "F3": -0.65, "F4": -0.71, "F5": -0.68}, "mean_basin_volumes_Å3": {"V": 7.2, "F": 13.2}}, "structure": {"cell": {"a": 7.481, "b": 7.089, "c": 6.323}, "sites": [["V", "2a", 0, 0, 0], ["V", "4h", 0, 0.2736, 0.5], ["F", "2c", 0, 0, 0.5], ["F", "2e", 0.25, 0, 0.0799], ["F", "4j", 0.0507, 0.5, 0.6655], ["F", "4k", 0.25, 0.271, 0.4225], ["F", "8l", 0.0508, 0.1904, 0.8016]], "relaxed_in": "r²SCAN+U (U = 1 eV on V)", "starting_structure": "a calculated one from the Materials Project"}, "ground_state": {"method": "r²SCAN+U", "program": "our DFT code", "energy_above_hull_meV_per_atom": 55, "magnetic_order": "ferromagnetic"}, "notes_on_the_results": {"notes": ["The basins leave out 9% of the cell, where the density is under 0.001 electrons per bohr³.", "The remaining notes are on the crystal's structure and ground state.", "The ground state's Fermi level lies about 0.4 eV below a gap of about 0.6 eV, with 2 holes between them for every 26 atoms.", "The crystal comes out as a metal with its U, which suits insulators: a U favours moments, and an order of charges or orbitals that would open a gap can be missed."]}, "run_times": {"this_property": ["Our DFT code, r²SCAN+U single point with Bader charges (26 atoms, 256 k-points, spin-polarised): 2.0 min on 16 vCPUs (Intel Xeon)."]}}